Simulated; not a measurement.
{"material": "amorphous C₇₈H₂₂ at 2.362 g/cm³", "family": "covalent amorphous films", "design": {"base": "C", "second": "H", "second_percent": 22, "third": null, "third_percent": 0, "fourth": null, "fourth_percent": 0, "packing": 79}, "nominal_atomic_percent": {"C": 78.0, "H": 22.0}, "method": "One cell of this glass, which learned potentials quenched from the melt and DFT then relaxed. One cell's values scatter about the glass's. Springs hindered gas molecules from forming while it was hot, and where there is Si they also hinder any O from bonding to C or H. The density is an input. So fast a quench leaves far more dangling bonds than a real film has, and the composition may really crystallise or unmix. VASP then calculated the cells in r²SCAN+rVV10 at one k-point, without spin. A cell counts as relaxed if no force is over 0.15 eV/Å. A learned potential proposes how the ions follow a strain or a field, and directions in which it slides are pinned. That can leave one cell's modulus a fifth too high. The moduli are Voigt's averages, an upper bound. Neighbours are counted within 0.4 Å of the sum of their covalent radii but not across four-membered rings, and their means are over the atoms other than hydrogen. The mean bond length averages each kind of bond's median, and leaves out bonds to hydrogen. The formation energy is from the elements' crystals and molecules, whose runs had their own cutoff and k-meshes, with no correction. The electrons' responses are plain r²SCAN's. The spectrum is of independent electrons on a finer mesh, with the empty bands raised by HSE06's shift. The index is at 633 nm, from ε∞ in a finite field, with that spectrum's dispersion. A defect's absorption can pull a cell's index below √ε∞.", "check_against_measurements": {"summary": "Against measurements on deposited films, at their measured densities, this method's mean error, and its root-mean-square error in a change, were: Young's modulus 15% high and 31% (9 cases, and 4 with no value); index 31% high and 76% (10 cases, and 7 with no value); dielectric constant κ 4% low and 23% (13 cases, and 1 with no value). Over amorphous materials of all sorts, they were 1% high and 2% for 50 bond lengths, and 1% high and 13% for 53 coordination numbers. The index did no better than predicting no change. No formation energy or thermal conductivity was compared.", "properties": {"Young's modulus": {"bar": "missed, with an error in a change of 31%, against a bar of 22% and 143% for predicting no change", "least_change_taken_as_resolved": "37%"}, "dielectric constant κ": {"bar": "missed, with an error in a change of 23%, against a bar of 15% and 40% for predicting no change", "least_change_taken_as_resolved": "27%"}, "mean bond length": {"bar": "missed, with an error in a change of 2.7% among films, against a bar of 2% and 22% for predicting no change", "least_change_taken_as_resolved": "4%"}, "mean coordination number": {"bar": "missed, with an error in a change of 13% (15% among films), against a bar of 10% and 69% for predicting no change", "least_change_taken_as_resolved": "17%"}}, "failed": {"refractive index": "an error in a change of 76%, against a bar of 3.5% and 18% for predicting no change"}}, "atoms_in_the_cell": {"C": 92, "H": 26}, "density_g_per_cm3": 2.362, "youngs_modulus_gpa": 290.0, "mean_coordination": 3.348, "mean_bond_length_angstrom": 1.477, "formation_energy_ev_per_atom": 0.412, "pressure_gpa": 9.476, "bulk_modulus_gpa": 189.088, "shear_modulus_gpa": 116.523, "hse06_gap_between_levels_at_gamma_ev": 0.298, "failures": ["It gave no response to a field. Its ε∞ was very uneven or far too large, as a level in the gap can make it, and is left out."], "structure_from_the_learned_potential": {"cubic_cell_side_angstrom": 9.265, "positions_angstrom": {"C": [[0.569, 0.362, 6.326], [7.286, 7.161, 0.661], [4.275, 3.388, 3.505], [4.484, 7.318, 2.802], [1.087, 4.49, 1.734], [0.742, 5.593, 2.611], [2.302, 1.715, 5.071], [5.482, 2.791, 1.349], [3.709, 6.973, 1.553], [2.428, 1.879, 7.254], [8.874, 1.379, 6.598], [8.608, 4.054, 9.079], [2.064, 4.534, 4.356], [4.01, 4.943, 7.859], [9.228, 8.768, 0.99], [2.32, 0.522, 2.388], [2.113, 4.14, 5.674], [2.374, 7.605, 5.766], [5.929, 5.764, 4.426], [4.306, 2.929, 6.03], [7.396, 1.501, 4.712], [6.635, 0.684, 3.896], [6.423, 3.138, 0.29], [3.654, 1.603, 8.109], [1.512, 3.151, 9.152], [6.944, 4.306, 6.062], [7.773, 8.612, 0.609], [7.124, 6.494, 4.381], [5.416, 9.196, 4.282], [9.152, 4.443, 6.666], [4.857, 3.592, 4.954], [6.848, 8.574, 7.613], [4.117, 6.19, 0.502], [2.196, 6.61, 8.341], [8.432, 2.241, 3.979], [7.031, 3.579, 7.212], [7.976, 6.282, 1.54], [0.313, 8.217, 2.277], [4.843, 1.459, 1.03], [1.865, 7.536, 0.058], [4.887, 2.4, 7.365], [3.434, 1.692, 0.397], [1.01, 7.188, 6.067], [8.203, 4.924, 5.805], [4.952, 8.57, 2.96], [1.311, 2.468, 7.963], [9.121, 6.685, 2.176], [3.356, 5.942, 8.615], [5.863, 5.059, 1.784], [2.485, 7.597, 1.313], [5.196, 3.76, 2.263], [2.812, 2.794, 5.987], [8.805, 0.009, 3.149], [5.89, 3.321, 8.128], [2.442, 2.714, 0.907], [2.009, 0.734, 6.207], [7.367, 0.193, 2.791], [2.221, 3.674, 2.066], [2.138, 1.126, 1.041], [9.079, 1.515, 3.066], [6.008, 7.527, 7.863], [5.146, 4.584, 8.465], [1.18, 5.589, 3.924], [0.034, 2.44, 7.35], [7.905, 8.822, 8.441], [0.608, 4.097, 0.438], [7.487, 3.979, 0.603], [5.427, 5.531, 0.343], [7.378, 4.887, 1.771], [6.816, 9.235, 1.591], [5.073, 7.622, 6.665], [4.602, 6.326, 3.932], [0.849, 0.585, 0.404], [5.293, 0.061, 1.647], [5.907, 4.541, 5.124], [7.539, 1.106, 6.034], [9.104, 8.428, 7.958], [8.445, 3.594, 7.681], [2.825, 3.822, 3.302], [0.23, 8.325, 6.57], [1.836, 8.341, 2.425], [4.044, 8.683, 6.911], [0.391, 6.573, 4.79], [0.781, 8.434, 9.076], [8.293, 6.011, 4.956], [2.856, 8.788, 6.141], [5.809, 8.544, 5.62], [1.313, 4.793, 6.778], [4.146, 0.215, 7.967], [6.265, 6.742, 9.071], [6.775, 9.197, 6.355], [1.219, 6.239, 7.247]], "H": [[7.162, 7.389, 3.788], [4.904, 9.201, 8.659], [3.353, 0.558, 2.693], [8.846, 9.03, 4.21], [4.637, 0.661, 4.553], [1.77, 1.076, 3.118], [0.291, 7.455, 4.188], [0.375, 1.986, 2.278], [5.544, 1.594, 7.043], [8.59, 3.303, 4.101], [4.718, 6.665, 6.333], [3.037, 1.335, 4.392], [0.257, 6.253, 7.781], [4.173, 6.828, 4.772], [4.882, 8.646, 0.913], [4.31, 2.298, 3.405], [5.424, 1.277, 0.131], [3.918, 5.525, 3.717], [0.23, 1.259, 9.123], [1.697, 4.319, 7.659], [5.678, 5.922, 2.374], [2.169, 7.917, 3.374], [3.015, 6.743, 5.748], [1.405, 2.022, 4.563], [3.672, 4.593, 6.912], [7.735, 4.48, 2.713]]}}, "structure_relaxed_by_dft": {"cubic_cell_side_angstrom": 9.265, "positions_angstrom": {"C": [[0.586, 0.372, 6.283], [7.27, 7.148, 0.659], [4.268, 3.381, 3.509], [4.49, 7.321, 2.801], [1.081, 4.501, 1.737], [0.729, 5.594, 2.614], [2.334, 1.715, 5.041], [5.483, 2.774, 1.366], [3.723, 6.981, 1.556], [2.417, 1.864, 7.237], [8.883, 1.385, 6.573], [8.607, 4.05, 9.092], [2.057, 4.538, 4.358], [4.016, 4.955, 7.862], [9.218, 8.766, 1.005], [2.31, 0.513, 2.4], [2.106, 4.146, 5.687], [2.403, 7.574, 5.759], [5.927, 5.769, 4.438], [4.301, 2.922, 6.041], [7.372, 1.555, 4.71], [6.594, 0.764, 3.871], [6.428, 3.109, 0.3], [3.648, 1.599, 8.103], [1.506, 3.139, 9.148], [6.947, 4.312, 6.059], [7.755, 8.601, 0.621], [7.123, 6.525, 4.403], [5.433, 9.193, 4.267], [9.148, 4.477, 6.686], [4.843, 3.59, 4.957], [6.858, 8.55, 7.592], [4.123, 6.185, 0.513], [2.208, 6.627, 8.347], [8.416, 2.284, 3.97], [7.034, 3.566, 7.212], [7.962, 6.28, 1.551], [0.303, 8.221, 2.301], [4.836, 1.45, 1.038], [1.861, 7.525, 0.078], [4.883, 2.39, 7.377], [3.426, 1.683, 0.4], [1.031, 7.198, 6.074], [8.2, 4.943, 5.811], [4.963, 8.573, 2.955], [1.302, 2.456, 7.966], [9.108, 6.686, 2.192], [3.363, 5.951, 8.624], [5.867, 5.05, 1.788], [2.487, 7.589, 1.332], [5.196, 3.742, 2.279], [2.806, 2.789, 5.99], [8.797, 0.032, 3.168], [5.897, 3.316, 8.133], [2.438, 2.7, 0.919], [2.016, 0.722, 6.144], [7.364, 0.231, 2.793], [2.223, 3.683, 2.067], [2.129, 1.12, 1.051], [9.09, 1.539, 3.086], [6.01, 7.507, 7.837], [5.148, 4.567, 8.467], [1.172, 5.59, 3.933], [0.02, 2.434, 7.338], [7.898, 8.821, 8.448], [0.603, 4.093, 0.446], [7.497, 3.948, 0.626], [5.428, 5.517, 0.351], [7.375, 4.879, 1.787], [6.821, 9.262, 1.591], [5.083, 7.617, 6.644], [4.605, 6.321, 3.921], [0.85, 0.57, 0.412], [5.298, 0.062, 1.639], [5.906, 4.536, 5.117], [7.543, 1.104, 6.01], [9.083, 8.397, 7.976], [8.443, 3.593, 7.683], [2.821, 3.827, 3.3], [0.271, 8.348, 6.603], [1.831, 8.336, 2.444], [4.051, 8.691, 6.896], [0.395, 6.597, 4.8], [0.767, 8.41, 9.098], [8.295, 6.042, 4.96], [2.868, 8.769, 6.119], [5.842, 8.504, 5.586], [1.309, 4.816, 6.798], [4.172, 0.228, 7.942], [6.264, 6.728, 9.062], [6.805, 9.167, 6.329], [1.234, 6.256, 7.251]], "H": [[7.141, 7.422, 3.804], [4.947, 9.213, 8.618], [3.348, 0.541, 2.702], [8.826, 9.044, 4.23], [4.611, 0.592, 4.612], [1.761, 1.084, 3.122], [0.314, 7.475, 4.187], [0.388, 2.001, 2.292], [5.538, 1.582, 7.051], [8.535, 3.357, 4.043], [4.704, 6.664, 6.319], [3.088, 1.372, 4.362], [0.27, 6.272, 7.787], [4.147, 6.815, 4.758], [4.92, 8.631, 0.894], [4.301, 2.287, 3.409], [5.411, 1.277, 0.133], [3.937, 5.508, 3.696], [0.264, 1.247, 9.101], [1.689, 4.352, 7.678], [5.674, 5.912, 2.381], [2.168, 7.913, 3.396], [3.041, 6.709, 5.795], [1.434, 2.019, 4.524], [3.662, 4.611, 6.918], [7.736, 4.485, 2.738]]}}, "run_times": ["melt and quenches on learned NEPs in LAMMPS, and an anneal on PET-MAD-S 1.6, 6 runs (118 to 119 atoms): 8,725 to 8,831 s each on 4 vCPUs (AMD EPYC).", "r²SCAN+rVV10 relaxation in VASP, 6 runs (118 to 119 atoms): 269 to 515 s each on 16 vCPUs (AMD EPYC, Intel Xeon).", "r²SCAN response to a field in VASP, with no result, 2 runs: 39 to 5,565 s each on 16 vCPUs (AMD EPYC, Intel Xeon).", "r²SCAN+rVV10 elastic constants in VASP, 6 runs (118 to 119 atoms): 568 to 1,005 s each on 16 vCPUs (AMD EPYC, Intel Xeon).", "HSE06 levels in VASP, 4 runs (118 atoms): 60 to 506 s each on 16 vCPUs (AMD EPYC).", "r²SCAN optical spectrum in VASP, 4 runs (118 atoms): 267 to 512 s each on 16 vCPUs (AMD EPYC).", "r²SCAN response to a field in VASP, 2 runs (118 atoms): 1,369 to 1,785 s each on 16 vCPUs (AMD EPYC, Intel Xeon).", "r²SCAN+rVV10 force constants in VASP (118 atoms): 422 s on 16 vCPUs (Intel Xeon).", "a step, with no result: 9,843 s on 16 vCPUs (AMD EPYC)."]}